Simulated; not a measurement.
{"formula": "NaSn5", "space_group": "P-42_1m", "property": "Mössbauer parameters", "of": {"nucleus": "119Sn"}, "method": {"name": "r²SCAN", "program": "dft", "known_error": "In our tests its isomer shifts missed 27 measured ones by 0.12 mm/s on average, and its splittings were typically a quarter off, and too large for tin(II)."}, "notes": ["The parameters are for atoms at rest. Velocities are for the γ ray of 23.87 keV. The splitting has the sign of eQVzz, for the excited level's tabulated quadrupole moment Q of −132 mb (Stone, IAEA, INDC(NDS)-0833, 2021). A site's number counts its element's sites in the structure's order.", "The isomer shift is against CaSnO₃ or SnO₂, from the density at the nucleus by a straight line that is fitted to the measured shifts of 27 sites. How well it ranks similar crystals hasn't been tested.", "Spin–orbit coupling is left out, which can move the gradients at and beside Sn. In our tests it moved some heavy elements' by next to nothing, and Bi's in Bi₂Se₃ by over half.", "The remaining notes are on the crystal's structure and ground state.", "r²SCAN puts grey tin, the reference for Sn, about 0.1 eV per atom too far below white tin, the metal (against the real difference in Mehl et al., arXiv:2010.07168). So a metal's formation energy can be about 0.1 eV too high for each Sn atom, as our fit to measured intermetallics also finds, with a wide scatter. That changes its energy above the hull only where elemental Sn is a competing phase."], "values": {"sites": {"Sn1": {"isomer_shift_mm_per_s": 2.04, "quadrupole_splitting_mm_per_s": -0.06, "Vzz_1e21_V_per_m2": 0.72, "asymmetry": 0, "Vzz_axis": "along c"}, "Sn2": {"isomer_shift_mm_per_s": 2.08, "quadrupole_splitting_mm_per_s": 0.61, "Vzz_1e21_V_per_m2": -6.75, "asymmetry": 0.78, "Vzz_axis": "at 45° to its shortest bond (to Sn)"}, "Sn3": {"isomer_shift_mm_per_s": 2.53, "quadrupole_splitting_mm_per_s": 0.39, "Vzz_1e21_V_per_m2": -4.73, "asymmetry": 0.09, "Vzz_axis": "at 69° to its shortest bond (to Sn)"}}, "mean_isomer_shift_mm_per_s": 2.25}, "structure": {"cell": {"a": 6.341, "c": 8.968}, "sites": [["Na", "2c", 0, 0.5, 0.2152], ["Sn", "2a", 0, 0, 0], ["Sn", "4e", 0.1574, 0.6574, 0.8207], ["Sn", "4e", 0.243, 0.743, 0.5077]], "relaxed_in": "r²SCAN", "starting_structure": "a calculated one from the Materials Project"}, "ground_state": {"method": "r²SCAN", "program": "dft", "energy_above_hull_meV_per_atom": 26, "magnetic_order": "none"}, "notes_on_the_results": {"notes": ["At Sn1, a coarser mesh of k-points changes the quadrupole splitting by 0.01 mm/s.", "By Löwdin's projections, Sn1's valence shell holds 1.40 s and 2.75 p electrons, of which the p orbital along the axis of Vzz holds 0.91 electrons, and the two across it 0.92 each on average; Sn2's valence shell holds 1.40 s and 2.70 p electrons, of which the p orbital along the axis of Vzz holds 0.96 electrons, and the two across it 0.87 each on average; Sn3's valence shell holds 1.60 s and 2.55 p electrons, of which the p orbital along the axis of Vzz holds 0.93 electrons, and the two across it 0.81 each on average. These counts move charge from anions to cations, so they compare only between sites with like neighbours, and to about 0.03 electron. In our tests an imbalance of under 0.2 electron followed the gradient poorly. In a few test crystals an s electron was worth about +3.6 mm/s of shift, and a p electron −0.4."]}, "run_times": {"this_property": ["r²SCAN single point with electric field gradients (12 atoms, 490 k-points): 19 s on 16 vCPUs (AMD EPYC).", "r²SCAN single point with electric field gradients (12 atoms, 256 k-points): 40 s on 4 vCPUs (AMD EPYC).", "r²SCAN single point (12 atoms, 256 k-points): 47 s on 4 vCPUs (AMD EPYC).", "Together these used 11 vCPU-minutes."]}}